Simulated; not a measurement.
{"formula": "CaScMg6", "space_group": "P-6m2", "property": "plasma frequency and Fermi velocity", "method": {"name": "r²SCAN", "program": "The DFT code and BoltzTraP2 26.3.1", "known_error": "In our tests on 28 metals, its plasma frequencies missed the measured ones by 13% in the median and were mostly too high, most of all in the magnets Fe and FeSn, at 1.7 and 2.6 times the measured."}, "notes": ["BoltzTraP2 interpolated the bands from 572 irreducible k-points. The sums over the Fermi surface are at 300 K, without spin–orbit coupling. The plasma frequency is Drude's, unscreened. All electrons are taken to have one mean free path λ, which isn't calculated. Correlations that make electrons heavier are left out."], "values": {"plasma_frequency_eV": 4.15, "rms_fermi_velocity_1e5_m_per_s": 4.96, "resistivity_times_mean_free_path_1e-16_ohm_m2": 15.1, "lowest_plasma_frequency_eV": 3.94, "highest_plasma_frequency_eV": 4.25, "resistivity_times_mean_free_path_along_best_axis_1e-16_ohm_m2": 15.0, "resistivity_times_mean_free_path_along_worst_axis_1e-16_ohm_m2": 15.3}, "structure": {"cell": {"a": 6.632, "c": 5.174}, "sites": [["Ca", "1a", 0, 0, 0], ["Sc", "1d", "1/3", "2/3", 0.5], ["Mg", "3j", 0.4995, 0.5005, 0], ["Mg", "3k", 0.8258, 0.1742, 0.5]], "relaxed_in": "r²SCAN", "starting_structure": "a calculated one, made by putting other elements into a structure from the Materials Project or the Crystallography Open Database and relaxing it with the learned potential PET-OMat"}, "ground_state": {"method": "r²SCAN", "program": "dft", "energy_above_hull_meV_per_atom": 41, "magnetic_order": "none"}, "notes_on_the_results": {"notes": ["The plasma frequency is 4.25 eV in the ab plane and 3.94 along c, with a root mean square of 4.15. On their own k-mesh, these sums have 0.66 states per eV and atom at the Fermi level.", "The resistivity times λ is 15.0 × 10⁻¹⁶ Ω m² in the ab plane and 15.3 along c, with a harmonic mean of 15.1."]}, "run_times": {"this_property": ["r²SCAN single point with band energies, 2 runs (8 atoms, 288 k-points): 15 s (bands at 40 k-points) and 20 s (bands at 98 k-points) on 4 vCPUs (AMD EPYC).", "r²SCAN single point with band energies, 5 runs (8 atoms, 288 k-points): from 13 s to 17 s (both of those: bands at 320 k-points) on 16 vCPUs (AMD EPYC), summing to 74 s.", "BoltzTraP2, band interpolation and Boltzmann transport, 4 runs (8 atoms): from 5 s (7 bands, 98 irreducible k-points) to 9 s (7 bands, 572 irreducible k-points) on 4 vCPUs (AMD EPYC), summing to 26 s.", "Together these used 24 vCPU-minutes."]}}